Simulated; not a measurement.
{"formula": "PdAuIn2", "space_group": "P-3m1", "property": "surface energy and work function", "of": {"face": "(0 0 0 1)", "termination": "half a plane of Au, with In at 1.46 Å beneath it as cut"}, "method": {"name": "r²SCAN on a slab", "program": "dft", "known_error": "In our r²SCAN tests, work functions were 0.2 eV too low on average and up to 0.7 (37 faces of 16 crystals), and five elements' mean surface energies within 21% of measurement; compounds' are untested."}, "notes": ["The surface stress is rough: in our test on one face of a metal, it went from 0.8 to 1.9 N/m with the mesh and the thickness.", "The cut leaves half of one plane on each side, and a face that ends in a whole plane can have very different values.", "The cut breaks 19.3 Au–In (2.85 Å) and 6.4 Pd–Au (2.74 Å) bonds per nm², for the two new faces together.", "The slab is bare and stoichiometric. A learned potential (PET-OMat) chose its cut and starting positions, from which r²SCAN relaxed it. A reconstruction may have been missed, and no other thickness was tried.", "The values leave out spin–orbit coupling."], "values": {"surface_energy_J_per_m2": 1.14, "work_function_eV": 4.09, "tensile_surface_stress_averaged_over_directions_N_per_m": 0.5, "outer_atoms_move_out_from_slab_middle_A": {"Au": -0.09}}, "structure": {"cell": {"a": 4.233, "c": 5.484}, "sites": [["Pd", "1a", 0, 0, 0], ["Au", "1b", 0, 0, 0.5], ["In", "2d", "1/3", "2/3", 0.2332]], "relaxed_in": "r²SCAN", "starting_structure": "a calculated one, made by putting other elements into a structure from the Materials Project or the Crystallography Open Database and relaxing it with the learned potential PET-OMat", "slab": {"atoms": 24, "thickness_A": 16.5, "surface_cell": {"a": 4.23, "b": 7.33, "gamma": 90.0}}}, "ground_state": {"method": "r²SCAN", "program": "dft", "energy_above_hull_meV_per_atom": 14, "magnetic_order": "none"}, "notes_on_the_results": {"notes": ["Another cut of this face gives 1.1 J/m², as the mean of its two sides."]}, "run_times": {"this_property": ["The learned potential PET-OMat, first guess at the structure, which DFT may not use (4 atoms): 10 s on 4 vCPUs (Intel Xeon).", "The learned potential PET-OMat, screening and relaxations of candidate slabs, 3 runs (at most 112 atoms): from 27 s (1 face) to 1.9 min (12 faces) on 16 vCPUs, summing to 2.8 min.", "r²SCAN relaxation in a fixed cell, 5 runs (cell with vacuum): from 14 s (12 atoms, 81 k-points, 4 steps) to 3.6 min (40 atoms, 30 k-points, 5 steps) on 16 vCPUs, summing to 5.3 min.", "r²SCAN single point, 6 runs: from 33 s (24 atoms, 104 k-points, cell with vacuum) to 2.7 min (40 atoms, 56 k-points, cell with vacuum) on 16 vCPUs, summing to 7.3 min.", "r²SCAN single point, 4 runs: from 26 s (4 atoms, 2,028 k-points) to 1.8 min (4 atoms, 2,340 k-points) on 4 vCPUs (Intel Xeon), summing to 4.8 min.", "Together these used 4.4 vCPU-hours.", "These runs were for 5 cuts of its faces together."]}}